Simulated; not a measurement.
{"formula": "Sc6FeCo5", "space_group": "Immm", "property": "relaxed structure and formation energy", "method": {"name": "r²SCAN", "program": "dft", "known_error": "On magnetic metals in our tests, it missed measured formation enthalpies by 0.08 eV per atom and volumes by 2% on average. Its competing phases and elements may have used any of our builds. Put on one zero, their energies agreed within 0.13 meV per atom in nine of ten, but about one magnetic run in fifty ended in another state."}, "notes": ["A learned potential took the relaxation's first steps, and DFT finished it. No distortion of lower symmetry was looked for, except any that an order of spins or orbitals brings, so the crystal may be unstable against one.", "The hull is built from a list of measured and predicted phases of these elements, in the same method. Most of those were relaxed by a learned potential and then loosely by DFT, which in a few left the potential's cell as it was.", "In our tests the cohesive energies of 22 transition metals missed by 0.4 eV per atom on average, and a compound carries its elements' errors in proportion.", "The states at the Fermi level are averaged over about 0.1 eV.", "A label such as Sc1 counts that element's sites, in the structure's order.", "The formation energy is relative to hcp Sc (ferromagnetic in r²SCAN, unlike the real metal; the moments lower that metal by about 40 meV per Sc atom), ferromagnetic bcc Fe and ferromagnetic fcc Co (lower in r²SCAN than its usual form).", "Our list of phases has no other structure of this formula, so none was compared.", "r²SCAN puts the magnetic metals Cr, Fe and Co too low in energy beside many of their compounds, so one that has been made can seem unstable, most of all where that element is among its competing phases. In our tests, the formation energies of CoSb, Co₂P, Zr₂Co, HfCo₂, FeGe, FeSi and Cr₃Si lay about 0.1 to 0.2 eV per atom above measured ones, but those of Pt's alloys with Cr or Fe (CrPt₃, FePt, FePt₃ and Fe₃Pt) lay about as far below.", "r²SCAN can give a metal moments that are too large, or that the real one lacks, and can choose the wrong order."], "caution": "Some of these results are doubtful; see the notes after them.", "values": {"formation_energy_eV_per_atom": -0.224, "energy_above_hull_meV_per_atom": 48, "cohesive_energy_eV_per_atom": 4.6, "band_gap_eV": 0.0, "states_at_fermi_level_per_eV_per_atom": 0.32, "unenhanced_sommerfeld_coefficient_mJ_per_K2_per_mol_of_atoms": 0.75, "density_g_per_cm3": 5.48, "volume_Å3_per_atom": 15.66, "magnetic_order": "antiferromagnetic", "kind_of_order_is_decided_in_this_method": true, "net_moment_μB_per_formula_unit": 0.0, "dimensions_of_bonding": 3, "is_polar": false, "nearest_neighbours_Å": {"Sc–Co": 2.71, "Sc–Fe": 2.75}, "neighbours": {"Sc1": "6 Co (2 at 2.71, 2 at 2.72 and 2 at 2.73 Å), 2 Fe at 2.75 Å and 6 Sc (5 at 3.13 and 1 at 3.28 Å)", "Sc2": "7 Co (3 at 2.72, 2 at 2.73 and 2 at 2.74 Å), 1 Fe at 2.75 Å and 6 Sc at 3.11 to 3.25 Å", "Fe": "8 Sc at 2.75 Å and 6 Co (4 at 3.10 and 2 at 3.21 Å)", "Co1": "8 Sc (4 at 2.71 and 4 at 2.73 Å), 4 Co at 3.13 Å and 2 Fe at 3.21 Å", "Co2": "8 Sc (4 at 2.73 and 4 at 2.74 Å), 2 Fe at 3.10 Å and 4 Co (2 at 3.14 and 2 at 3.21 Å)", "Co3": "8 Sc at 2.72 Å and 6 Co (2 at 3.13, 2 at 3.14 and 2 at 3.21 Å)"}, "lowest_mixture_of_other_formulas": [{"formula": "ScCo", "space_group": "Pm-3m", "share_of_atoms": 0.778, "formation_energy_eV_per_atom": -0.295, "structure_is_from": "the Materials Project"}, {"formula": "Sc2Fe3Co", "space_group": "R-3m", "share_of_atoms": 0.167, "formation_energy_eV_per_atom": -0.25, "structure_is_from": "Alexandria"}, {"formula": "Sc", "share_of_atoms": 0.056}], "energy_above_that_mixture_meV_per_atom": 48}, "structure": {"cell": {"a": 4.418, "b": 6.415, "c": 13.259}, "sites": [["Sc", "4g", 0, 0.256, 0], ["Sc", "8l", 0, 0.2469, 0.3325], ["Fe", "2b", 0, 0.5, 0.5], ["Co", "2c", 0.5, 0.5, 0], ["Co", "4i", 0, 0, 0.1643], ["Co", "4j", 0.5, 0, 0.3325]], "relaxed_in": "r²SCAN", "before_relaxation": {"source": "a calculated one from the Alexandria database", "space_group": "Immm", "cell": {"a": 4.41, "b": 6.226, "c": 13.203}, "sites": [["Sc", "4g", 0, 0.2483, 0], ["Sc", "8l", 0, 0.2509, 0.3343], ["Fe", "2b", 0, 0.5, 0.5], ["Co", "2c", 0.5, 0.5, 0], ["Co", "4i", 0, 0, 0.1669], ["Co", "4j", 0.5, 0, 0.3327]]}}, "notes_on_the_results": {"notes": ["The relaxed crystal is itself among the listed phases, one from Alexandria.", "In its magnetic order, a distortion strains the crystal by up to 1.2%, which is averaged out in the structure that is given."]}, "run_times": {"relaxation_and_ground_state": ["The learned potential PET-OMat, first guess at the structure, which DFT may not use (12 atoms): 9 s on 4 vCPUs (AMD EPYC).", "r²SCAN single point, 2 runs (12 atoms, spin-polarised): 39 s (48 k-points) and 63 s (200 k-points, light settings) on 4 vCPUs (AMD EPYC).", "r²SCAN relaxation, 4 runs (spin-polarised): from 27 s (12 atoms, 192 k-points, 7 steps) to 85 s (24 atoms, 120 k-points, 5 steps) on 16 vCPUs (AMD EPYC), summing to 3.7 min.", "r²SCAN single point, 10 runs (12 atoms, light settings): from 15 s (200 k-points) to 52 s (200 k-points, spin-polarised) on 4 vCPUs (AMD EPYC), summing to 5.9 min.", "r²SCAN single point, 26 runs (spin-polarised): from 10 s (12 atoms, 240 k-points, light settings) to 2.1 min (24 atoms, 120 k-points, light settings) on 16 vCPUs (AMD EPYC), summing to 21 min.", "r²SCAN single point with band energies (24 atoms, 240 k-points, bands at 175 k-points, spin-polarised): 2.4 min on 16 vCPUs (AMD EPYC).", "Together these used 7.7 vCPU-hours."]}}